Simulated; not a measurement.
{"formula": "Co2Pt2O7", "space_group": "Fd-3m", "property": "relaxed structure and formation energy", "method": {"name": "r²SCAN+U (U = 2.3 eV on Co)", "program": "our DFT code", "known_error": "On oxides and halides with a U in our tests, it missed measured formation enthalpies by 0.03 eV per atom and volumes by 1% on average. Its competing phases and elements may have used any of our builds. Put on one zero, their energies agreed within 0.13 meV per atom in nine of ten, but about one magnetic run in fifty ended in another state."}, "notes": ["A learned potential took the relaxation's first steps, and DFT finished it. No distortion of lower symmetry was looked for, except any that an order of spins or orbitals brings, so the crystal may be unstable against one.", "The values with spin–orbit coupling rest on a further run, with no atom moved and the spins started along c. All the others leave it out. In our tests on six compounds, our DFT code and VASP differed by 0.01 eV per atom on average in the coupling's effect on the formation energy.", "The hull is built from a list of measured and predicted phases of these elements, in the same method. Most of those were relaxed by a learned potential and then loosely by DFT, which in a few left the potential's cell as it was.", "The energies of the metals with a U, and of O₂, F₂ and Cl₂, each have a shift that is fitted to measured formation enthalpies.", "The states at the Fermi level are averaged over about 0.1 eV.", "A label such as O1 counts that element's sites, in the structure's order.", "The formation energy is relative to Co's fitted energy, fcc Pt and O₂'s fitted energy.", "Our list of phases has no other structure of this formula, so none was compared.", "r²SCAN+U can choose the wrong magnetic order, or give one to a crystal that really has none."], "caution": "Some of these results are doubtful; see the notes after them.", "structure": {"origin_choice": 2, "cell": {"a": 9.71}, "sites": [["Co", "16c", 0, 0, 0], ["Pt", "16d", 0.5, 0.5, 0.5], ["O", "8a", 0.125, 0.125, 0.125], ["O", "48f", 0.4022, 0.125, 0.125]], "relaxed_in": "r²SCAN+U (U = 2.3 eV on Co)", "before_relaxation": {"source": "a calculated one from the Alexandria database", "space_group": "Fd-3m", "origin_choice": 2, "cell": {"a": 9.817}, "sites": [["Co", "16c", 0, 0, 0], ["Pt", "16d", 0.5, 0.5, 0.5], ["O", "8a", 0.125, 0.125, 0.125], ["O", "48f", 0.4003, 0.125, 0.125]]}}, "values": {"formation_energy_eV_per_atom": -0.853, "energy_above_hull_meV_per_atom": 97, "band_gap_eV": 0.0, "states_at_fermi_level_per_eV_per_atom": 0.35, "unenhanced_sommerfeld_coefficient_mJ_per_K2_per_mol_of_atoms": 0.84, "density_g_per_cm3": 9.0, "volume_Å3_per_atom": 10.4, "magnetic_order": "ferromagnetic", "kind_of_order_is_decided_in_this_method": true, "net_moment_μB_per_formula_unit": 4.0, "formation_energy_with_spin_orbit_eV_per_atom": -0.867, "band_gap_with_spin_orbit_eV": 0.0, "states_at_fermi_level_with_spin_orbit_per_eV_per_atom": 0.37, "dimensions_of_bonding": 3, "is_polar": false, "nearest_neighbours_Å": {"Pt–O": 1.96, "Co–O": 2.1}, "neighbours": {"Co": "8 O (2 at 2.10 and 6 at 2.26 Å) [CoO₈ cube]", "Pt": "6 O at 1.96 Å [PtO₆ octahedron, angles 78 to 102°]", "O1": "4 Co at 2.10 Å", "O2": "2 Pt at 1.96 Å (122° apart) and 2 Co at 2.26 Å"}, "shortest_distances_of_other_pairs_Å": {"Co–Co": 3.43, "Co–Pt": 3.43, "Pt–Pt": 3.43}, "lowest_mixture_of_other_formulas": [{"formula": "PtO2", "space_group": "Pnnm", "share_of_atoms": 0.545, "formation_energy_eV_per_atom": -0.724, "structure_is_from": "the Materials Project"}, {"formula": "Co3O4", "space_group": "Fd-3m", "share_of_atoms": 0.424, "formation_energy_eV_per_atom": -1.309, "structure_is_from": "the Materials Project"}, {"formula": "O2", "share_of_atoms": 0.03}], "energy_above_that_mixture_meV_per_atom": 97}, "notes_on_the_results": {"notes": ["Through its 8 O, Co shares edges with 6 Co and 6 Pt. Through its 6 O, Pt shares edges with 6 Co, and corners with 6 Pt (Pt–O–Pt 122°).", "The Co ions lie on a symmetry axis and, by a rough count from the net moment, may have their d level partly filled, and no run started from a Jahn–Teller distortion that alternates from ion to ion. So r²SCAN+U could have missed a gap that needs such a distortion, or an order of the orbitals or charges.", "Occupations of the d shells' natural orbitals, out of 1 for each spin, with U = 2.3 eV on Co: Co, majority 0.99 × 4, 0.89 and minority 1.00 × 2, 0.15, 0.08 × 2.", "The electrons with a U may settle in several states, and this is the lowest that a search found in this cell.", "The crystal comes out as a metal with its U, which suits insulators: a U favours moments, and an order of charges or orbitals that would open a gap can be missed."]}, "run_times": {"relaxation_and_ground_state": ["The learned potential PET-OMat, first guess at the structure, which DFT may not use (22 atoms): 11 s on 4 vCPUs (AMD EPYC).", "Our DFT code, r²SCAN+U single point, 6 runs (22 atoms, spin-polarised): from 15 s to 23 s (both of those: 4×4×4 k-mesh) on 4 vCPUs (AMD EPYC), summing to 99 s.", "Our DFT code, r²SCAN+U single point, 8 runs (spin-polarised): from 8 s (22 atoms, 5×5×5 k-mesh, light settings) to 27 s (44 atoms, 64 k-points, light settings) on 16 vCPUs (AMD EPYC), summing to 2.1 min.", "Our DFT code, r²SCAN+U search for the lowest filling of the orbitals, 2 runs (22 atoms, 16 k-points, spin-polarised, light settings): 12 to 39 s each on 4 vCPUs (AMD EPYC).", "Our DFT code, r²SCAN+U relaxation (22 atoms, 6×6×6 k-mesh, spin-polarised, 6 steps): 17 s on 16 vCPUs (AMD EPYC).", "Our DFT code, r²SCAN+U single point (22 atoms, 5×5×5 k-mesh, light settings): 13 s on 4 vCPUs (AMD EPYC).", "Our DFT code, r²SCAN+U single point, 4 runs (spin-polarised): from 15 s (22 atoms, 8×8×8 k-mesh) to 68 s (44 atoms, 256 k-points) on 16 vCPUs (AMD EPYC), summing to 2.5 min.", "Our DFT code, r²SCAN+U single point, 2 runs (22 atoms, 3×3×3 k-mesh, spin-polarised, light settings): 9 s each on 4 vCPUs (AMD EPYC).", "Our DFT code, r²SCAN+U relaxation, 2 runs (44 atoms, spin-polarised, 5 steps): 57 s (108 k-points) and 73 s (96 k-points) on 16 vCPUs (AMD EPYC).", "Our DFT code, r²SCAN+U single point with band energies, 2 runs (22 atoms, 8×8×8 k-mesh, spin-polarised): 16 s (bands at 6 k-points) and 23 s (bands at 45 k-points) on 16 vCPUs (AMD EPYC).", "Our DFT code, r²SCAN+U single point with density of states (22 atoms, 5×5×5 k-mesh, 10×10×10 k-mesh for the density of states, spin-polarised): 16 s on 16 vCPUs (AMD EPYC).", "Our DFT code, r²SCAN+U+SOC single point with density of states (22 atoms, 5×5×5 k-mesh, 10×10×10 k-mesh for the density of states): 62 s on 16 vCPUs (AMD EPYC).", "Together these used 2.6 vCPU-hours."]}}